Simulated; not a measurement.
{"formula": "Ba8Bi4OF2", "space_group": "I4/mmm", "property": "spin–orbit splittings at the band edges", "method": {"name": "r²SCAN with spin–orbit coupling", "program": "dft", "known_error": "In our tests on 11 semiconductors with no atom heavier than tellurium, r²SCAN's split-off energies were typically 5% under the measured ones (in Carrier and Wei, arXiv:cond-mat/0403409), while its gaps are usually too narrow, and its spin splittings have had only one test against measurement (Sakano et al., arXiv:1205.3005)."}, "notes": ["The bands, and so the gap, were made self-consistent with spin–orbit coupling, with no atom moved.", "The remaining notes are on the crystal's structure and ground state.", "Without spin–orbit coupling, the gap in r²SCAN+rVV10 of a compound of Pb, Bi or Po can be far wider than the real one, as it is in PbTe and Bi₂Te₃.", "With spin–orbit coupling a gap in r²SCAN+rVV10 is usually too narrow, so it needn't be nearer the real one than the gap without."], "values": {"r²SCAN_gap_without_the_coupling_eV": 0.55, "r²SCAN_gap_with_the_coupling_eV": 0.0}, "structure": {"cell": {"a": 5.23, "c": 38.302}, "sites": [["Ba", "4c", 0, 0.5, 0], ["Ba", "4d", 0, 0.5, 0.25], ["Ba", "4e", 0, 0, 0.0836], ["Ba", "4e", 0, 0, 0.3404], ["Bi", "4e", 0, 0, 0.1787], ["Bi", "4e", 0, 0, 0.4329], ["O", "2a", 0, 0, 0], ["F", "4e", 0, 0, 0.2714]], "relaxed_in": "r²SCAN+rVV10", "starting_structure": "a calculated one, made by putting other elements into a structure from the Materials Project or the Crystallography Open Database and relaxing it with the learned potential PET-OMat"}, "ground_state": {"method": "r²SCAN+rVV10", "program": "dft", "energy_above_hull_meV_per_atom": 7, "magnetic_order": "none"}, "notes_on_the_results": {"notes": ["With the coupling any gap is under 0.05 eV in this functional, so there are no band edges to tell of.", "HSE06 with the coupling keeps a gap, of 0.38 eV."]}, "run_times": {"this_property": ["r²SCAN single point, 2 runs (15 atoms): 17 s (25 k-points) and 17 s (81 k-points) on 4 vCPUs (AMD EPYC).", "r²SCAN single point with band energies (15 atoms, 49 k-points, bands at 33 k-points): 11 s on 16 vCPUs (AMD EPYC).", "r²SCAN single point with band energies, 5 runs (15 atoms, 49 k-points): from 14 s (bands at 7 k-points) to 17 s (bands at 6 k-points) on 4 vCPUs (AMD EPYC), summing to 73 s.", "r²SCAN+SOC single point with band energies (15 atoms, 25 k-points, with a search for the band edges over many further k-points): 34 s on 16 vCPUs (AMD EPYC).", "Together these used 19 vCPU-minutes."]}}